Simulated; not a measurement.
{"formula": "C6H18Cl2N2O2Zn", "space_group": "P2_1", "property": "electric field gradients and quadrupole couplings", "method": {"name": "r²SCAN+rVV10", "program": "dft", "known_error": "In our tests on 74 crystals, 83 quadrupole couplings of various elements lay typically 10% from the measured ones, and within 25% four times in five, though small ones can be far off."}, "notes": ["The gradients are for atoms at rest. Vzz is the tensor's principal value of largest size. A coupling is the size of eQVzz/h, for the isotope's tabulated quadrupole moment Q (Stone, IAEA, INDC(NDS)-0833, 2021). A site's number counts its element's sites in the structure's order.", "Our tests had no ²H, and no ¹⁴N in a molecule. Where water or a CH₃, NH₃ or NH₄ group turns, a measured coupling is an average, and can be far smaller.", "The remaining notes are on the crystal's structure and ground state.", "In a crystal of molecules, the gap in r²SCAN+rVV10 was typically 35 to 45% narrower than by G₀W₀ in our tests."], "caution": "Some of these results are doubtful; see the notes after them.", "structure": {"cell": {"a": 6.47, "b": 10.247, "c": 9.597, "beta": 109.22}, "sites": [["N", "2a", 0.0655, 0, 0.3265], ["N", "2a", 0.069, 0.5444, 0.1943], ["H", "2a", 0.0044, 0.681, 0.0241], ["H", "2a", 0.0206, 0.8675, 0.4793], ["H", "2a", 0.0268, 0.6555, 0.5625], ["H", "2a", 0.0379, 0.8968, 0.9671], ["H", "2a", 0.148, 0.89, 0.817], ["H", "2a", 0.1688, 0.6459, 0.7594], ["H", "2a", 0.176, 0.1307, 0.1984], ["H", "2a", 0.1999, 0.4128, 0.3682], ["H", "2a", 0.2159, 0.5666, 0.0293], ["H", "2a", 0.2309, 0.5336, 0.6368], ["H", "2a", 0.2261, 0.9878, 0.556], ["H", "2a", 0.2429, 1.0099, 0.9578], ["H", "2a", 0.267, 0.6959, 0.1636], ["H", "2a", 0.2777, 0.8552, 0.4471], ["H", "2a", 0.3271, 0.4092, 0.2277], ["H", "2a", 0.3252, 0.1357, 0.392], ["H", "2a", 0.3589, 0.0009, 0.2807], ["H", "2a", 0.3766, 0.543, 0.356], ["Zn", "2a", 0.2094, 0.268, 0.7955], ["C", "2a", 0.103, 0.5921, 0.6566], ["C", "2a", 0.1025, 0.9523, 0.8939], ["C", "2a", 0.1464, 0.6286, 0.0949], ["C", "2a", 0.1564, 0.9212, 0.4638], ["C", "2a", 0.2463, 0.073, 0.2976], ["C", "2a", 0.2583, 0.4709, 0.2941], ["O", "2a", 0.0163, 0.1194, 0.7161], ["O", "2a", 0.0285, 0.4208, 0.7961], ["Cl", "2a", 0.3836, 0.2775, 0.6265], ["Cl", "2a", 0.4257, 0.256, 0.0323]], "relaxed_in": "r²SCAN+rVV10", "starting_structure": "a measured one from the Crystallography Open Database"}, "values": {"sites": {"N1": {"Vzz_1e21_V_per_m2": 4.52, "asymmetry": 0.05, "isotope": "14N", "quadrupole_coupling_size_MHz": 2.24, "highest_NQR_line_MHz": 1.71}, "N2": {"Vzz_1e21_V_per_m2": 4.63, "asymmetry": 0.03, "isotope": "14N", "quadrupole_coupling_size_MHz": 2.29, "highest_NQR_line_MHz": 1.73}, "H1": {"Vzz_1e21_V_per_m2": 2.73, "asymmetry": 0.08, "isotope": "2H", "quadrupole_coupling_size_MHz": 0.189, "highest_NQR_line_MHz": 0.145}, "H2": {"Vzz_1e21_V_per_m2": 2.71, "asymmetry": 0.08, "isotope": "2H", "quadrupole_coupling_size_MHz": 0.187, "highest_NQR_line_MHz": 0.144}, "H3": {"Vzz_1e21_V_per_m2": 2.7, "asymmetry": 0.09, "isotope": "2H", "quadrupole_coupling_size_MHz": 0.187, "highest_NQR_line_MHz": 0.145}, "H4": {"Vzz_1e21_V_per_m2": 2.7, "asymmetry": 0.09, "isotope": "2H", "quadrupole_coupling_size_MHz": 0.187, "highest_NQR_line_MHz": 0.144}, "H5": {"Vzz_1e21_V_per_m2": 2.82, "asymmetry": 0.07, "isotope": "2H", "quadrupole_coupling_size_MHz": 0.195, "highest_NQR_line_MHz": 0.15}, "H6": {"Vzz_1e21_V_per_m2": 2.74, "asymmetry": 0.08, "isotope": "2H", "quadrupole_coupling_size_MHz": 0.19, "highest_NQR_line_MHz": 0.146}, "H7": {"Vzz_1e21_V_per_m2": 2.83, "asymmetry": 0.07, "isotope": "2H", "quadrupole_coupling_size_MHz": 0.196, "highest_NQR_line_MHz": 0.15}, "H8": {"Vzz_1e21_V_per_m2": 2.78, "asymmetry": 0.07, "isotope": "2H", "quadrupole_coupling_size_MHz": 0.192, "highest_NQR_line_MHz": 0.147}, "H9": {"Vzz_1e21_V_per_m2": 2.67, "asymmetry": 0.09, "isotope": "2H", "quadrupole_coupling_size_MHz": 0.185, "highest_NQR_line_MHz": 0.143}, "H10": {"Vzz_1e21_V_per_m2": 2.73, "asymmetry": 0.09, "isotope": "2H", "quadrupole_coupling_size_MHz": 0.189, "highest_NQR_line_MHz": 0.145}, "H11": {"Vzz_1e21_V_per_m2": 2.67, "asymmetry": 0.09, "isotope": "2H", "quadrupole_coupling_size_MHz": 0.185, "highest_NQR_line_MHz": 0.143}, "H12": {"Vzz_1e21_V_per_m2": 2.7, "asymmetry": 0.08, "isotope": "2H", "quadrupole_coupling_size_MHz": 0.186, "highest_NQR_line_MHz": 0.143}, "H13": {"Vzz_1e21_V_per_m2": 2.68, "asymmetry": 0.08, "isotope": "2H", "quadrupole_coupling_size_MHz": 0.185, "highest_NQR_line_MHz": 0.143}, "H14": {"Vzz_1e21_V_per_m2": 2.69, "asymmetry": 0.09, "isotope": "2H", "quadrupole_coupling_size_MHz": 0.186, "highest_NQR_line_MHz": 0.143}, "H15": {"Vzz_1e21_V_per_m2": 2.62, "asymmetry": 0.09, "isotope": "2H", "quadrupole_coupling_size_MHz": 0.181, "highest_NQR_line_MHz": 0.139}, "H16": {"Vzz_1e21_V_per_m2": 2.65, "asymmetry": 0.08, "isotope": "2H", "quadrupole_coupling_size_MHz": 0.183, "highest_NQR_line_MHz": 0.141}, "H17": {"Vzz_1e21_V_per_m2": 2.71, "asymmetry": 0.08, "isotope": "2H", "quadrupole_coupling_size_MHz": 0.187, "highest_NQR_line_MHz": 0.144}, "H18": {"Vzz_1e21_V_per_m2": 2.73, "asymmetry": 0.08, "isotope": "2H", "quadrupole_coupling_size_MHz": 0.189, "highest_NQR_line_MHz": 0.146}, "Zn": {"Vzz_1e21_V_per_m2": 2.43, "asymmetry": 0.87, "isotope": "67Zn", "quadrupole_coupling_size_MHz": 7.16, "highest_NQR_line_MHz": 1.93}, "C1": {"Vzz_1e21_V_per_m2": 3.86, "asymmetry": 0.01}, "C2": {"Vzz_1e21_V_per_m2": 3.88, "asymmetry": 0.06}, "C3": {"Vzz_1e21_V_per_m2": 3.98, "asymmetry": 0.14}, "C4": {"Vzz_1e21_V_per_m2": 3.93, "asymmetry": 0.08}, "C5": {"Vzz_1e21_V_per_m2": 3.97, "asymmetry": 0.04}, "C6": {"Vzz_1e21_V_per_m2": 3.9, "asymmetry": 0.01}, "O1": {"Vzz_1e21_V_per_m2": 28.6, "asymmetry": 0.25, "isotope": "17O", "quadrupole_coupling_size_MHz": 17.7, "highest_NQR_line_MHz": 5.24}, "O2": {"Vzz_1e21_V_per_m2": 28.8, "asymmetry": 0.23, "isotope": "17O", "quadrupole_coupling_size_MHz": 17.8, "highest_NQR_line_MHz": 5.3}, "Cl1": {"Vzz_1e21_V_per_m2": 9.59, "asymmetry": 0.03, "Vzz_axis": "towards a neighbouring Zn", "isotope": "35Cl", "quadrupole_coupling_size_MHz": 18.9, "highest_NQR_line_MHz": 9.47}, "Cl2": {"Vzz_1e21_V_per_m2": 10.8, "asymmetry": 0.08, "Vzz_axis": "towards a neighbouring Zn", "isotope": "35Cl", "quadrupole_coupling_size_MHz": 21.3, "highest_NQR_line_MHz": 10.7}}}, "ground_state": {"method": "r²SCAN+rVV10", "program": "dft", "energy_above_hull_meV_per_atom": 242, "magnetic_order": "none"}, "notes_on_the_results": {"notes": ["By Löwdin's projections, Cl1's p orbital along the axis of Vzz holds 1.82 electrons, and the two across it 1.94 each on average; Cl2's p orbital along the axis of Vzz holds 1.81 electrons, and the two across it 1.95 each on average. These counts move charge from anions to cations, so they compare only between sites with like neighbours, and to about 0.03 electron. In our tests an imbalance of under 0.2 electron followed the gradient poorly.", "Where the asymmetry is near 1, Vzz's sign and axis say little."]}, "run_times": {"this_property": ["r²SCAN+rVV10 single point with electric field gradients (62 atoms, 72 k-points): 28 s on 16 vCPUs (AMD EPYC).", "r²SCAN+rVV10 single point (62 atoms, 72 k-points): 37 s on 16 vCPUs (AMD EPYC).", "Together these used 17 vCPU-minutes."]}}